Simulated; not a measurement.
{"formula": "Hf2ON2", "space_group": "P1", "property": "electric field gradients and quadrupole couplings", "method": {"name": "r²SCAN", "program": "dft", "known_error": "In our tests on 74 crystals, 83 quadrupole couplings of various elements lay typically 10% from the measured ones, and within 25% four times in five, though small ones can be far off."}, "notes": ["The gradients are for atoms at rest. Vzz is the tensor's principal value of largest size. A coupling is the size of eQVzz/h, for the isotope's tabulated quadrupole moment Q (Stone, IAEA, INDC(NDS)-0833, 2021). A site's number counts its element's sites in the structure's order.", "Spin–orbit coupling is left out, which can move the gradients at and beside Hf. In our tests it moved some heavy elements' by next to nothing, and Bi's in Bi₂Se₃ by over half.", "The remaining notes are on the crystal's structure and ground state.", "The gap in r²SCAN is typically 20 to 30% too narrow, by our tests."], "caution": "Some of these results are doubtful; see the notes after them.", "structure": {"cell": {"a": 8.682, "b": 8.699, "c": 8.715, "alpha": 109.53, "beta": 109.33, "gamma": 109.4}, "sites": [["Hf", "1a", 0, 0, 0], ["Hf", "1a", -0.0002, 0.5111, 0.5013], ["Hf", "1a", 0.0284, 0.7942, 0.2468], ["Hf", "1a", 0.2052, 0.2607, 0.4673], ["Hf", "1a", 0.2461, 0.4825, 0.2152], ["Hf", "1a", 0.2499, 0.9812, 0.7136], ["Hf", "1a", 0.2858, 0.76, 0.0416], ["Hf", "1a", 0.4604, 0.7224, 0.7481], ["Hf", "1a", 0.4809, 0.0028, 0.4947], ["Hf", "1a", 0.4975, 0.5075, 0.9864], ["Hf", "1a", 0.531, 0.2892, 0.2517], ["Hf", "1a", 0.7047, 0.2574, 0.9649], ["Hf", "1a", 0.7442, 0.038, 0.2831], ["Hf", "1a", 0.7493, 0.5411, 0.7844], ["Hf", "1a", 0.7924, 0.7573, 0.5341], ["Hf", "1a", 0.9746, 0.2288, 0.7531], ["O", "1a", 0.2227, 0.7429, 0.7688], ["O", "1a", 0.268, 0.2372, 0.2302], ["O", "1a", 0.5278, 0.5605, 0.2809], ["O", "1a", 0.7193, 0.9547, 0.4807], ["O", "1a", 0.7272, 0.7833, 0.7663], ["O", "1a", 0.7429, 0.2796, 0.7303], ["O", "1a", 0.7745, 0.271, 0.2263], ["O", "1a", 0.9627, 0.2515, 0.0191], ["N", "1a", 0.0025, 0.2791, 0.5441], ["N", "1a", 0.0335, 0.7725, 0.9813], ["N", "1a", 0.037, 0.0208, 0.7711], ["N", "1a", 0.2239, 0.4723, 0.9564], ["N", "1a", 0.2329, 0.5185, 0.4636], ["N", "1a", 0.261, 0.7389, 0.2733], ["N", "1a", 0.2726, 0.0588, 0.5146], ["N", "1a", 0.454, 0.2368, 0.974], ["N", "1a", 0.4671, 0.4638, 0.7256], ["N", "1a", 0.4903, 0.0495, 0.2664], ["N", "1a", 0.5128, 0.9741, 0.738], ["N", "1a", 0.5411, 0.7812, 0.0308], ["N", "1a", 0.7557, 0.496, 0.5317], ["N", "1a", 0.7708, 0.5379, 0.0422], ["N", "1a", 0.9521, 0.0007, 0.2223], ["N", "1a", 0.9842, 0.7344, 0.4539]], "relaxed_in": "r²SCAN", "starting_structure": "a calculated one from the Materials Project"}, "values": {"sites": {"Hf1": {"Vzz_1e21_V_per_m2": 34.3, "asymmetry": 0.64, "isotope": "177Hf", "quadrupole_coupling_size_MHz": 2796, "highest_NQR_line_MHz": 573}, "Hf2": {"Vzz_1e21_V_per_m2": 34.8, "asymmetry": 0.41, "isotope": "177Hf", "quadrupole_coupling_size_MHz": 2836, "highest_NQR_line_MHz": 598}, "Hf3": {"Vzz_1e21_V_per_m2": -14.8, "asymmetry": 0.91, "isotope": "177Hf", "quadrupole_coupling_size_MHz": 1204, "highest_NQR_line_MHz": 235}, "Hf4": {"Vzz_1e21_V_per_m2": 30.9, "asymmetry": 0.66, "isotope": "177Hf", "quadrupole_coupling_size_MHz": 2522, "highest_NQR_line_MHz": 515}, "Hf5": {"Vzz_1e21_V_per_m2": -26.4, "asymmetry": 0.92, "isotope": "177Hf", "quadrupole_coupling_size_MHz": 2150, "highest_NQR_line_MHz": 419}, "Hf6": {"Vzz_1e21_V_per_m2": 24.8, "asymmetry": 0.58, "isotope": "177Hf", "quadrupole_coupling_size_MHz": 2019, "highest_NQR_line_MHz": 417}, "Hf7": {"Vzz_1e21_V_per_m2": -23.2, "asymmetry": 0.16, "isotope": "177Hf", "quadrupole_coupling_size_MHz": 1887, "highest_NQR_line_MHz": 403}, "Hf8": {"Vzz_1e21_V_per_m2": -22.4, "asymmetry": 0.67, "isotope": "177Hf", "quadrupole_coupling_size_MHz": 1829, "highest_NQR_line_MHz": 373}, "Hf9": {"Vzz_1e21_V_per_m2": 27.2, "asymmetry": 0.71, "isotope": "177Hf", "quadrupole_coupling_size_MHz": 2216, "highest_NQR_line_MHz": 449}, "Hf10": {"Vzz_1e21_V_per_m2": 33.1, "asymmetry": 0.34, "isotope": "177Hf", "quadrupole_coupling_size_MHz": 2695, "highest_NQR_line_MHz": 571}, "Hf11": {"Vzz_1e21_V_per_m2": -17.3, "asymmetry": 0.89, "isotope": "177Hf", "quadrupole_coupling_size_MHz": 1409, "highest_NQR_line_MHz": 276}, "Hf12": {"Vzz_1e21_V_per_m2": 19.2, "asymmetry": 0.67, "isotope": "177Hf", "quadrupole_coupling_size_MHz": 1565, "highest_NQR_line_MHz": 319}, "Hf13": {"Vzz_1e21_V_per_m2": 34.3, "asymmetry": 0.59, "isotope": "177Hf", "quadrupole_coupling_size_MHz": 2796, "highest_NQR_line_MHz": 577}, "Hf14": {"Vzz_1e21_V_per_m2": -24.0, "asymmetry": 0.73, "isotope": "177Hf", "quadrupole_coupling_size_MHz": 1957, "highest_NQR_line_MHz": 395}, "Hf15": {"Vzz_1e21_V_per_m2": -23.2, "asymmetry": 0.91, "isotope": "177Hf", "quadrupole_coupling_size_MHz": 1891, "highest_NQR_line_MHz": 369}, "Hf16": {"Vzz_1e21_V_per_m2": 15.5, "asymmetry": 0.88, "isotope": "177Hf", "quadrupole_coupling_size_MHz": 1259, "highest_NQR_line_MHz": 247}, "O1": {"Vzz_1e21_V_per_m2": 2.09, "asymmetry": 0.69, "isotope": "17O", "quadrupole_coupling_size_MHz": 1.29, "highest_NQR_line_MHz": 0.359}, "O2": {"Vzz_1e21_V_per_m2": -1.62, "asymmetry": 0.96, "isotope": "17O", "quadrupole_coupling_size_MHz": 1.0, "highest_NQR_line_MHz": 0.267}, "O3": {"Vzz_1e21_V_per_m2": 2.09, "asymmetry": 0.76, "isotope": "17O", "quadrupole_coupling_size_MHz": 1.29, "highest_NQR_line_MHz": 0.356}, "O4": {"Vzz_1e21_V_per_m2": -2.07, "asymmetry": 0.76, "isotope": "17O", "quadrupole_coupling_size_MHz": 1.28, "highest_NQR_line_MHz": 0.352}, "O5": {"Vzz_1e21_V_per_m2": 1.62, "asymmetry": 0.9, "isotope": "17O", "quadrupole_coupling_size_MHz": 1.0, "highest_NQR_line_MHz": 0.27}, "O6": {"Vzz_1e21_V_per_m2": 1.7, "asymmetry": 0.8, "isotope": "17O", "quadrupole_coupling_size_MHz": 1.05, "highest_NQR_line_MHz": 0.288}, "O7": {"Vzz_1e21_V_per_m2": 1.64, "asymmetry": 0.93, "isotope": "17O", "quadrupole_coupling_size_MHz": 1.02, "highest_NQR_line_MHz": 0.272}, "O8": {"Vzz_1e21_V_per_m2": 1.77, "asymmetry": 0.92, "isotope": "17O", "quadrupole_coupling_size_MHz": 1.1, "highest_NQR_line_MHz": 0.294}, "N1": {"Vzz_1e21_V_per_m2": 1.4, "asymmetry": 0.59, "Vzz_axis": "at 90° to its shortest bond (to Hf)", "isotope": "14N", "quadrupole_coupling_size_MHz": 0.692, "highest_NQR_line_MHz": 0.622}, "N2": {"Vzz_1e21_V_per_m2": 1.34, "asymmetry": 1.0, "isotope": "14N", "quadrupole_coupling_size_MHz": 0.661, "highest_NQR_line_MHz": 0.66}, "N3": {"Vzz_1e21_V_per_m2": -1.02, "asymmetry": 0.88, "Vzz_axis": "at 63° to its shortest bond (to Hf)", "isotope": "14N", "quadrupole_coupling_size_MHz": 0.503, "highest_NQR_line_MHz": 0.488}, "N4": {"Vzz_1e21_V_per_m2": 1.78, "asymmetry": 0.22, "Vzz_axis": "at 81° to its shortest bond (to Hf)", "isotope": "14N", "quadrupole_coupling_size_MHz": 0.881, "highest_NQR_line_MHz": 0.709}, "N5": {"Vzz_1e21_V_per_m2": 1.65, "asymmetry": 0.29, "Vzz_axis": "at 70° to its shortest bond (to Hf)", "isotope": "14N", "quadrupole_coupling_size_MHz": 0.813, "highest_NQR_line_MHz": 0.67}, "N6": {"Vzz_1e21_V_per_m2": 1.92, "asymmetry": 0.44, "Vzz_axis": "at 71° to its shortest bond (to Hf)", "isotope": "14N", "quadrupole_coupling_size_MHz": 0.95, "highest_NQR_line_MHz": 0.817}, "N7": {"Vzz_1e21_V_per_m2": -1.2, "asymmetry": 0.73, "Vzz_axis": "at 32° to its shortest bond (to Hf)", "isotope": "14N", "quadrupole_coupling_size_MHz": 0.592, "highest_NQR_line_MHz": 0.552}, "N8": {"Vzz_1e21_V_per_m2": 1.45, "asymmetry": 0.51, "Vzz_axis": "at 34° to its shortest bond (to Hf)", "isotope": "14N", "quadrupole_coupling_size_MHz": 0.715, "highest_NQR_line_MHz": 0.628}, "N9": {"Vzz_1e21_V_per_m2": 1.53, "asymmetry": 0.55, "Vzz_axis": "at 60° to its shortest bond (to Hf)", "isotope": "14N", "quadrupole_coupling_size_MHz": 0.756, "highest_NQR_line_MHz": 0.671}, "N10": {"Vzz_1e21_V_per_m2": 1.42, "asymmetry": 0.4, "Vzz_axis": "at 80° to its shortest bond (to Hf)", "isotope": "14N", "quadrupole_coupling_size_MHz": 0.703, "highest_NQR_line_MHz": 0.597}, "N11": {"Vzz_1e21_V_per_m2": -0.88, "asymmetry": 0.8, "Vzz_axis": "at 28° to its shortest bond (to Hf)", "isotope": "14N", "quadrupole_coupling_size_MHz": 0.437, "highest_NQR_line_MHz": 0.415}, "N12": {"Vzz_1e21_V_per_m2": 1.87, "asymmetry": 0.53, "Vzz_axis": "at 73° to its shortest bond (to Hf)", "isotope": "14N", "quadrupole_coupling_size_MHz": 0.925, "highest_NQR_line_MHz": 0.817}, "N13": {"Vzz_1e21_V_per_m2": 1.07, "asymmetry": 0.0, "Vzz_axis": "at 72° to its shortest bond (to Hf)", "isotope": "14N", "quadrupole_coupling_size_MHz": 0.531, "highest_NQR_line_MHz": 0.399}, "N14": {"Vzz_1e21_V_per_m2": 1.27, "asymmetry": 0.68, "Vzz_axis": "at 39° to its shortest bond (to Hf)", "isotope": "14N", "quadrupole_coupling_size_MHz": 0.627, "highest_NQR_line_MHz": 0.576}, "N15": {"Vzz_1e21_V_per_m2": 1.69, "asymmetry": 0.77, "Vzz_axis": "at 59° to its shortest bond (to Hf)", "isotope": "14N", "quadrupole_coupling_size_MHz": 0.833, "highest_NQR_line_MHz": 0.786}, "N16": {"Vzz_1e21_V_per_m2": -1.09, "asymmetry": 0.13, "Vzz_axis": "at 48° to its shortest bond (to Hf)", "isotope": "14N", "quadrupole_coupling_size_MHz": 0.539, "highest_NQR_line_MHz": 0.422}}}, "ground_state": {"method": "r²SCAN", "program": "dft", "energy_above_hull_meV_per_atom": 11, "magnetic_order": "none"}, "notes_on_the_results": {"notes": ["By Löwdin's projections, N12's p orbital along the axis of Vzz holds 1.41 electrons, and the two across it 1.45 each on average; N4's p orbital along the axis of Vzz holds 1.41 electrons, and the two across it 1.45 each on average; N6's p orbital along the axis of Vzz holds 1.40 electrons, and the two across it 1.45 each on average. These counts move charge from anions to cations, so they compare only between sites with like neighbours, and to about 0.03 electron. In our tests an imbalance of under 0.2 electron followed the gradient poorly.", "Where the asymmetry is near 1, Vzz's sign and axis say little.", "The remaining notes are on the crystal's structure and ground state.", "The crystal lies 11 meV per atom above another structure of this formula, one from the Materials Project in space group P1 too but with its atoms arranged differently."]}, "run_times": {"this_property": ["r²SCAN single point with electric field gradients (40 atoms, 96 k-points): 3.6 min on 16 vCPUs (Intel Xeon).", "r²SCAN single point (40 atoms, 96 k-points): 3.9 min on 16 vCPUs (Intel Xeon).", "Together these used 2.0 vCPU-hours."]}}